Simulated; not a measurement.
{"formula": "MnRu6Ga5", "space_group": "Cmmm", "property": "altermagnetism and spin splitting", "method": {"name": "r²SCAN", "program": "dft", "known_error": "Its classing of a given order agreed with a second analysis for all 137 antiferromagnets in our tests, so it is as sure as the calculated order and structure."}, "notes": ["In the calculated order, spins are opposed in all of the Mn–Mn pairs at 4.23 Å and in none at 5.99 Å. The real crystal's pattern can be another.", "The remaining notes are on the crystal's structure and ground state.", "r²SCAN can give a metal moments that are too large, or that the real one lacks, and can choose the wrong order."], "values": {"is_altermagnet": false, "largest_spin_moment_within_a_sphere_μB": 3.13}, "structure": {"cell": {"a": 4.23, "b": 12.697, "c": 5.992}, "sites": [["Mn", "2a", 0, 0, 0], ["Ru", "4l", 0, 0.5, 0.251], ["Ru", "8n", 0, 0.1669, 0.2499], ["Ga", "2d", 0, 0, 0.5], ["Ga", "4i", 0, 0.3365, 0], ["Ga", "4j", 0, 0.3345, 0.5]], "relaxed_in": "r²SCAN", "starting_structure": "a calculated one from the Alexandria database"}, "ground_state": {"method": "r²SCAN", "program": "dft", "energy_above_hull_meV_per_atom": 0, "magnetic_order": "antiferromagnetic"}, "notes_on_the_results": {"notes": ["It isn't an altermagnet, since a translation takes one spin's atoms to the other's, which makes the two spins' bands the same at every k-point. None of the orders that were searched is one."]}}